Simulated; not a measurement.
{"material": "amorphous Zr₅₃Cu₃₅Ti₁₂", "family": "amorphous metals", "design": {"base": "Zr", "second": "Ti", "second_percent": 12, "third": "Cu", "third_percent": 35, "fourth": null, "fourth_percent": 0}, "nominal_atomic_percent": {"Cu": 35.0, "Ti": 12.0, "Zr": 53.0}, "method": "One cell of this glass, which learned potentials quenched from the melt and DFT then relaxed. One cell's values scatter about the glass's. So fast a quench leaves more disorder than a real glass has, and the composition may really crystallise or unmix. VASP then calculated the cells in r²SCAN at one k-point, without spin. A cell counts as relaxed if no force is over 0.15 eV/Å. For the moduli, our DFT code relaxed the atoms of this cell further, to a tolerance of 0.01 eV/Å, in r²SCAN at one k-point, at VASP's volume and with spin treated as in VASP. No atom moved by more than 0.02 Å. Our DFT code then relaxed the atoms again under each of six strains, at ±1%. A cell gives no moduli if an atom then moves by over 0.15 Å. One k-point is coarse for a metal, so a finer mesh could move the moduli either way. The moduli are Voigt's averages, an upper bound. Neighbours are counted within the mean of their solid-angle shells, and their means are over the atoms. The mean bond length averages each kind of bond's median. The formation energy is from the elements' crystals and molecules, whose runs had their own cutoff and k-meshes, with no correction.", "check_against_measurements": {"summary": "Against measurements on amorphous metals, this method's mean error, and its root-mean-square error in a change, were: density 3% high and 9% (31 cases); Young's modulus 9% low and 17% (58 cases, and 2 with no value). Over amorphous materials of all sorts, they were 1% high and 2% for 50 bond lengths, and 1% high and 13% for 53 coordination numbers. No formation energy or thermal conductivity was compared. Magnetisations were compared almost only for alloys rich in Fe, Co and Ni. The spins start parallel, so a dilute alloy can keep a moment here and really be no ferromagnet, as Co₄₅Y₅₅ did, with 0.12 T. Moduli for which DFT relaxed the atoms under strain, as here, weren't compared with measurements. In those that were, a learned potential proposed how the atoms shift, which relaxes them less fully, and so gives stiffer values. So this record's method is probably further below measured moduli, on average, than that comparison shows.", "properties": {"density": {"bar": "missed, with an error in a change of 9%, against a bar of 5.5% and 80% for predicting no change", "least_change_taken_as_resolved": "10%"}, "Young's modulus": {"bar": "unchecked", "least_change_taken_as_resolved": "22%"}}}, "atoms_in_the_cell": {"Cu": 34, "Ti": 12, "Zr": 52}, "density_g_per_cm3": 6.874, "youngs_modulus_gpa": 71.591, "mean_coordination": 12.265, "mean_bond_length_angstrom": 2.962, "formation_energy_ev_per_atom": -0.003, "bulk_modulus_gpa": 109.16, "shear_modulus_gpa": 25.739, "failures": [], "structure_from_the_learned_potential": {"cubic_cell_side_angstrom": 12.203, "positions_angstrom": {"Cu": [[4.894, 1.199, 5.483], [1.817, 10.977, 12.123], [10.957, 10.874, 8.945], [9.294, 11.676, 0.689], [6.994, 3.317, 4.345], [0.978, 9.499, 8.32], [5.199, 5.314, 0.062], [6.394, 1.428, 10.259], [6.212, 0.185, 8.057], [3.796, 8.186, 2.978], [2.385, 3.08, 1.509], [3.747, 0.053, 11.369], [10.174, 5.949, 6.121], [10.018, 9.839, 11.168], [2.048, 0.083, 5.52], [9.601, 4.298, 10.708], [6.731, 0.701, 3.813], [2.55, 4.864, 12.028], [12.065, 1.038, 4.574], [4.099, 0.824, 9.203], [1.036, 5.124, 2.035], [5.618, 7.35, 1.454], [10.059, 0.737, 7.522], [11.474, 11.879, 11.046], [3.466, 0.697, 1.504], [7.671, 6.551, 0.042], [9.304, 5.822, 8.591], [6.289, 11.281, 5.736], [3.203, 1.803, 7.092], [7.254, 9.152, 5.106], [6.812, 4.963, 2.194], [1.513, 7.234, 3.261], [5.991, 9.29, 2.954], [10.837, 0.416, 2.496]], "Ti": [[1.329, 11.948, 2.865], [5.075, 5.947, 7.33], [0.219, 9.243, 10.891], [8.652, 5.116, 4.136], [1.64, 9.338, 1.865], [8.069, 7.278, 6.829], [3.144, 6.564, 5.13], [4.742, 8.955, 5.272], [11.671, 10.86, 1.0], [0.113, 7.12, 0.706], [10.135, 8.56, 1.235], [3.848, 5.502, 9.871]], "Zr": [[4.415, 10.108, 0.822], [8.195, 10.711, 2.95], [11.603, 4.663, 8.115], [11.178, 6.592, 3.446], [10.11, 2.048, 0.048], [5.838, 8.852, 7.885], [11.419, 1.916, 9.601], [8.439, 10.653, 7.379], [10.237, 6.859, 10.975], [8.146, 8.647, 9.634], [5.213, 3.155, 8.396], [7.247, 3.427, 12.114], [0.641, 2.104, 6.853], [6.496, 0.389, 0.697], [9.868, 8.82, 5.33], [9.652, 12.102, 4.866], [0.685, 4.618, 4.905], [10.128, 2.994, 5.622], [1.479, 12.084, 9.188], [6.937, 5.471, 9.688], [2.128, 9.57, 4.918], [3.872, 11.203, 7.103], [4.28, 2.758, 11.607], [9.749, 5.005, 1.304], [0.354, 7.327, 6.154], [5.439, 7.832, 10.88], [8.177, 7.484, 2.758], [4.348, 11.505, 3.691], [0.043, 4.258, 11.745], [7.482, 1.539, 6.26], [10.813, 8.208, 8.292], [2.03, 3.029, 9.584], [7.522, 4.534, 6.814], [11.602, 9.792, 3.51], [1.112, 1.324, 0.002], [5.244, 2.561, 2.426], [2.826, 7.49, 0.141], [11.958, 11.011, 6.479], [7.516, 9.529, 0.301], [5.933, 10.852, 10.238], [2.426, 4.817, 7.303], [1.052, 6.729, 9.84], [2.994, 7.994, 7.651], [3.126, 9.674, 10.125], [3.706, 5.376, 2.415], [2.489, 2.24, 3.996], [8.78, 12.056, 10.237], [8.541, 2.754, 8.934], [4.589, 3.919, 5.322], [8.591, 2.142, 2.577], [11.802, 2.895, 2.569], [6.042, 6.531, 4.532]]}}, "structure_relaxed_by_dft": {"cubic_cell_side_angstrom": 12.179, "positions_angstrom": {"Cu": [[4.769, 1.111, 5.547], [1.935, 10.967, 12.072], [10.844, 10.735, 8.945], [9.215, 11.632, 0.865], [7.165, 3.452, 4.227], [0.957, 9.498, 8.262], [5.129, 5.286, 0.065], [6.376, 1.405, 10.16], [6.123, 0.244, 7.97], [3.728, 8.152, 2.998], [2.339, 3.085, 1.531], [3.89, 0.023, 11.332], [10.272, 6.006, 6.17], [10.137, 9.742, 11.298], [2.092, 0.098, 5.545], [9.709, 4.271, 10.653], [6.533, 0.851, 3.803], [2.519, 4.857, 11.973], [12.071, 0.786, 4.54], [4.063, 0.857, 9.198], [0.96, 5.157, 2.017], [5.534, 7.295, 1.453], [9.983, 0.75, 7.495], [11.608, 11.81, 10.894], [3.538, 0.683, 1.446], [7.463, 6.304, 0.13], [9.402, 5.878, 8.711], [6.272, 11.258, 5.676], [3.201, 1.863, 7.115], [7.181, 9.101, 5.146], [6.793, 4.941, 2.218], [1.489, 7.269, 3.284], [5.907, 9.064, 3.012], [10.79, 0.307, 2.53]], "Ti": [[1.437, 12.008, 2.726], [5.112, 5.93, 7.3], [0.374, 9.235, 10.845], [8.746, 5.342, 4.306], [1.727, 9.394, 1.851], [8.027, 7.213, 6.844], [3.132, 6.475, 5.166], [4.636, 8.87, 5.302], [11.741, 10.952, 0.911], [0.033, 7.347, 0.738], [10.032, 8.984, 1.599], [3.852, 5.615, 9.836]], "Zr": [[4.512, 10.047, 0.827], [7.753, 10.778, 2.972], [11.55, 4.552, 8.031], [11.141, 6.666, 3.339], [10.248, 1.98, 0.087], [5.813, 8.797, 7.86], [11.464, 1.896, 9.52], [8.389, 10.731, 7.361], [9.96, 6.924, 11.262], [8.244, 8.698, 9.532], [5.231, 3.23, 8.407], [7.305, 3.375, 11.998], [0.633, 2.08, 6.722], [6.465, 0.449, 0.58], [9.768, 8.733, 5.176], [9.494, 12.008, 4.824], [0.659, 4.567, 4.852], [10.082, 2.89, 5.583], [1.49, 12.058, 9.037], [6.98, 5.51, 9.656], [2.079, 9.66, 4.984], [3.876, 11.147, 7.133], [4.276, 2.795, 11.524], [9.65, 4.756, 1.456], [0.416, 7.356, 6.106], [5.478, 7.817, 10.871], [8.143, 7.45, 2.617], [4.303, 11.414, 3.665], [12.177, 4.294, 11.775], [7.384, 1.593, 6.184], [10.804, 8.137, 8.331], [2.054, 3.076, 9.535], [7.662, 4.549, 6.832], [11.768, 9.875, 3.559], [1.254, 1.347, 12.045], [5.23, 2.622, 2.316], [2.714, 7.499, 0.026], [11.765, 10.98, 6.493], [7.53, 9.511, 0.279], [6.075, 10.801, 10.142], [2.393, 4.801, 7.266], [0.829, 6.615, 9.888], [2.913, 7.897, 7.821], [3.252, 9.727, 10.07], [3.646, 5.391, 2.426], [2.521, 2.209, 3.982], [8.884, 12.0, 10.359], [8.508, 2.715, 8.922], [4.675, 3.87, 5.252], [8.557, 1.973, 2.499], [11.816, 2.734, 2.6], [6.043, 6.495, 4.527]]}}, "run_times": ["tight r²SCAN relaxation in our DFT code, 6 runs (98 to 102 atoms): 33 to 169 s each on 16 vCPUs (AMD EPYC, Intel Xeon).", "r²SCAN relaxations in our DFT code at a strain of each sign, 17 runs (98 to 102 atoms): 70 to 278 s each on 16 vCPUs (AMD EPYC, Intel Xeon)."]}